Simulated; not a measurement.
{"formula": "RbGdMnTe3", "space_group": "Cmcm", "property": "altermagnetism and spin splitting", "method": {"name": "r²SCAN+rVV10", "program": "dft", "known_error": "Its classing of a given order agreed with a second analysis for all 137 antiferromagnets in our tests, so it is as sure as the calculated order and structure."}, "notes": ["These values belong to the calculated collinear order, which may well not be the real one, and another order would have others.", "The values leave out spin–orbit coupling.", "The remaining notes are on the crystal's structure and ground state.", "Without a U, the gap in r²SCAN+rVV10 of a compound with moments on an open d shell can be several times too narrow.", "With spin–orbit coupling a gap in r²SCAN+rVV10 is usually too narrow, so it needn't be nearer the real one than the gap without.", "r²SCAN+rVV10 can choose the wrong magnetic order, or give one to a crystal that really has none."], "caution": "The crystal's structure or ground state is in some doubt; see the notes after the results.", "structure": {"cell": {"a": 4.448, "b": 15.92, "c": 11.76}, "sites": [["Rb", "4c", 0, 0.2538, 0.25], ["Gd", "4a", 0, 0, 0], ["Mn", "4c", 0, 0.5383, 0.25], ["Te", "4c", 0, 0.9356, 0.25], ["Te", "8f", 0, 0.37, 0.5578]], "relaxed_in": "r²SCAN+rVV10", "starting_structure": "a calculated one from the Open Quantum Materials Database"}, "values": {"is_altermagnet": false, "largest_spin_moment_within_a_sphere_μB": 7.03, "best_other_order_less_best_altermagnet_meV_per_magnetic_atom": -10.0}, "ground_state": {"method": "r²SCAN+rVV10", "program": "dft", "energy_above_hull_meV_per_atom": 0, "magnetic_order": "antiferromagnetic"}, "notes_on_the_results": {"notes": ["In the calculated order, Mn spins are opposed in all of the Mn–Mn pairs at 4.45 Å and in none at 6.01 Å. In the calculated order, Gd spins are opposed in all of the Gd–Gd pairs at 4.45 Å and in all at 5.88 Å. The real crystal's pattern can be another.", "It isn't an altermagnet, since a translation takes one spin's atoms to the other's, which makes the two spins' bands the same at every k-point. Of the orders that were searched, the best altermagnet lies 10 meV per Gd or Mn atom higher. That compares the best order of each sort on the structure and k-points of the search's rougher runs, and so leaves out what each gains by relaxing.", "The remaining notes are on the crystal's structure and ground state.", "In its magnetic order, a distortion shifts atoms by up to 0.02 Å, which is averaged out in the structure that is given.", "The ground state's band edges weren't searched for again with spin–orbit coupling, so its gap with that may be too wide."]}}